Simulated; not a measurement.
{"series": "Fluorite oxides with 2 Yb on cation sites and 1 anion vacancy, in a cell of 32 formula units, stress-free", "what_changes": "the host", "about": "These values are gathered from the members' own records, and the series may have further members that aren't given here. A pair of members is compared in the methods that have both. The methods disagree on it if two put it in opposite orders, each by more than any stated margin, and it's otherwise too close to tell if one is within that margin. Signs are counted likewise. A percentage is null where the mean size is within the margin. Agreement between methods doesn't show that they're right.", "quantities": [{"quantity": "the monoclinic (P2₁/c) phase's energy over the polar phase's, in meV per formula unit", "methods_and_checks": ["DFT, from structures that the learned potential PET-MAD proposed. Each semilocal functional has its own relaxations, and any other method is a single point on those of r²SCAN+rVV10. The nearest checks against measurements follow, for r²SCAN+rVV10. The tetragonal phase's energy over the monoclinic's at 0 K, against the heats of that change in hot HfO2 and ZrO2: 28% too high on 2 values (mark 30%); the change is 98% off. This missed our marks. Whether the dopants with which one lab found a high remanent polarisation (Y, La, Sr, Ba, Nd, Sm and Er) favour polar over monoclinic HfO2, at 6.25%, more than those with a low one (Al, Ga, In, Mg, Co and Ni): 42 of 42 pairs go the right way. This met our marks. The order within either group wasn't tested. Which way HfO2's phases move with more Y, Sr, Ba, Mg or Ce, against experiment: 5 of 6 go the right way. This met our marks. The wrong one is Mg's."], "members": [{"member": "Hf0.5Zr0.5O2", "r²SCAN+rVV10": -31.0, "r²SCAN": -47.4, "PBEsol": -47.8, "LDA": -35.9, "HSE06": -57.7}, {"member": "HfO2", "r²SCAN+rVV10": -37.3, "r²SCAN": -54.0, "PBEsol": -53.1, "LDA": -42.1, "HSE06": -62.1}, {"member": "ZrO2", "r²SCAN+rVV10": -28.5, "r²SCAN": -44.0, "PBEsol": -45.8, "LDA": -33.0, "HSE06": -55.5}], "agreement": {"margin": 2.0, "all methods": {"on_each_member's_sign": {"agree": 3, "disagree": 0}, "on_each_pair's_order": {"agree": 2, "disagree": 0, "too_close_to_tell": 1}}, "r²SCAN against r²SCAN+rVV10": {"on_each_member's_sign": {"agree": 3, "disagree": 0}, "on_each_pair's_order": {"agree": 3, "disagree": 0}, "mean_difference": -16.2, "mean_absolute_difference_as_percent_of_the_mean_size": 50.2, "mean_absolute_difference_in_changes_between_members_as_percent_of_their_mean_size": 13.6}, "PBEsol against r²SCAN+rVV10": {"on_each_member's_sign": {"agree": 3, "disagree": 0}, "on_each_pair's_order": {"agree": 2, "disagree": 0, "too_close_to_tell": 1}, "mean_difference": -16.6, "mean_absolute_difference_as_percent_of_the_mean_size": 51.5, "mean_absolute_difference_in_changes_between_members_as_percent_of_their_mean_size": 17.0}, "LDA against r²SCAN+rVV10": {"on_each_member's_sign": {"agree": 3, "disagree": 0}, "on_each_pair's_order": {"agree": 3, "disagree": 0}, "mean_difference": -4.73, "mean_absolute_difference_as_percent_of_the_mean_size": 14.7, "mean_absolute_difference_in_changes_between_members_as_percent_of_their_mean_size": 4.5}, "HSE06 against r²SCAN+rVV10": {"on_each_member's_sign": {"agree": 3, "disagree": 0}, "on_each_pair's_order": {"agree": 3, "disagree": 0}, "mean_difference": -26.2, "mean_absolute_difference_as_percent_of_the_mean_size": 81.1, "mean_absolute_difference_in_changes_between_members_as_percent_of_their_mean_size": 25.0}}}, {"quantity": "the tetragonal (P4₂/nmc) phase's energy over the polar phase's, in meV per formula unit", "methods_and_checks": ["DFT, from structures that the learned potential PET-MAD proposed. Each semilocal functional has its own relaxations, and any other method is a single point on those of r²SCAN+rVV10. The nearest checks against measurements follow, for r²SCAN+rVV10. The tetragonal phase's energy over the monoclinic's at 0 K, against the heats of that change in hot HfO2 and ZrO2: 28% too high on 2 values (mark 30%); the change is 98% off. This missed our marks. Whether the dopants with which one lab found a high remanent polarisation (Y, La, Sr, Ba, Nd, Sm and Er) favour polar over monoclinic HfO2, at 6.25%, more than those with a low one (Al, Ga, In, Mg, Co and Ni): 42 of 42 pairs go the right way. This met our marks. The order within either group wasn't tested. Which way HfO2's phases move with more Y, Sr, Ba, Mg or Ce, against experiment: 5 of 6 go the right way. This met our marks. The wrong one is Mg's."], "members": [{"member": "Hf0.5Zr0.5O2", "r²SCAN+rVV10": 21.3, "r²SCAN": 27.1, "PBEsol": 20.5, "LDA": 4.6, "HSE06": 24.6}, {"member": "HfO2", "note": "Its own record lists a doubt. Of the Hf and Zr that could have eight bonds in the tetragonal cell, fewer keep them in r²SCAN (53%) than in r²SCAN+rVV10 (99%). So that cell has distorted there, and part of the difference between the functionals is one of structure.", "r²SCAN+rVV10": 43.0, "PBEsol": 40.2, "LDA": 28.8, "HSE06": 41.4}, {"member": "ZrO2", "r²SCAN+rVV10": -0.9, "r²SCAN": 5.9, "PBEsol": -0.1, "LDA": -20.1, "HSE06": 6.3}]}, {"quantity": "the polar phase's gap, in eV", "methods_and_checks": ["DFT, from structures that the learned potential PET-MAD proposed. Each semilocal functional has its own relaxations, and any other method is a single point on those of r²SCAN+rVV10. The gap counts a defect's level. The nearest checks against measurements follow. The HSE06 gap, against a film of Hf0.5Zr0.5O2: 6% too high on 1 value (mark 10%). This met our marks."], "members": [{"member": "Hf0.5Zr0.5O2", "r²SCAN+rVV10": 3.79, "r²SCAN": 3.87, "PBEsol": 3.39, "LDA": 3.36, "HSE06": 4.91}, {"member": "HfO2", "r²SCAN+rVV10": 3.82, "r²SCAN": 3.91, "PBEsol": 3.42, "LDA": 3.38, "HSE06": 4.95}, {"member": "ZrO2", "r²SCAN+rVV10": 3.73, "r²SCAN": 3.81, "PBEsol": 3.34, "LDA": 3.31, "HSE06": 4.84}], "agreement": {"margin": 0.03, "all methods": {"on_each_member's_sign": {"agree": 3, "disagree": 0}, "on_each_pair's_order": {"agree": 2, "disagree": 0, "too_close_to_tell": 1}}, "r²SCAN against r²SCAN+rVV10": {"on_each_member's_sign": {"agree": 3, "disagree": 0}, "on_each_pair's_order": {"agree": 2, "disagree": 0, "too_close_to_tell": 1}, "mean_difference": 0.0833, "mean_absolute_difference_as_percent_of_the_mean_size": 2.2, "mean_absolute_difference_in_changes_between_members_as_percent_of_their_mean_size": 11.1}, "PBEsol against r²SCAN+rVV10": {"on_each_member's_sign": {"agree": 3, "disagree": 0}, "on_each_pair's_order": {"agree": 2, "disagree": 0, "too_close_to_tell": 1}, "mean_difference": -0.397, "mean_absolute_difference_as_percent_of_the_mean_size": 10.5, "mean_absolute_difference_in_changes_between_members_as_percent_of_their_mean_size": 11.1}, "LDA against r²SCAN+rVV10": {"on_each_member's_sign": {"agree": 3, "disagree": 0}, "on_each_pair's_order": {"agree": 2, "disagree": 0, "too_close_to_tell": 1}, "mean_difference": -0.43, "mean_absolute_difference_as_percent_of_the_mean_size": 11.4, "mean_absolute_difference_in_changes_between_members_as_percent_of_their_mean_size": 22.2}, "HSE06 against r²SCAN+rVV10": {"on_each_member's_sign": {"agree": 3, "disagree": 0}, "on_each_pair's_order": {"agree": 2, "disagree": 0, "too_close_to_tell": 1}, "mean_difference": 1.12, "mean_absolute_difference_as_percent_of_the_mean_size": 29.6, "mean_absolute_difference_in_changes_between_members_as_percent_of_their_mean_size": 22.2}}}, {"quantity": "the barrier to uniform reversal by the tetragonal structure, in meV per formula unit", "methods_and_checks": ["DFT, from structures that the learned potential PET-MAD proposed. Each semilocal functional has its own relaxations, and any other method is a single point on those of r²SCAN+rVV10. A barrier is its top over the starting state, so it leaves out the larger climb from any lower structure on the way. Barriers have no measured values. The nearest checks against measurements follow, for r²SCAN+rVV10. The steepest slope of a uniform reversal's energy against its polarisation, on the route where it's least, against the coercive fields along c of (111) HfO2 films with Ce, Y or Zr: 7.7 times as large on 5 values (mark 50%). This missed our marks. Films switch by nuclei and moving walls."], "members": [{"member": "Hf0.5Zr0.5O2", "r²SCAN+rVV10": 45.2, "r²SCAN": 46.2, "PBEsol": 43.2, "LDA": 39.2, "HSE06": 44.0}, {"member": "HfO2", "r²SCAN+rVV10": 65.6, "r²SCAN": 70.2, "PBEsol": 61.5, "LDA": 60.4, "HSE06": 60.3}, {"member": "ZrO2", "r²SCAN+rVV10": 29.7, "r²SCAN": 29.9, "PBEsol": 29.6, "LDA": 25.5, "HSE06": 30.1}], "agreement": {"margin": 2.0, "all methods": {"on_each_member's_sign": {"agree": 3, "disagree": 0}, "on_each_pair's_order": {"agree": 3, "disagree": 0}}, "r²SCAN against r²SCAN+rVV10": {"on_each_member's_sign": {"agree": 3, "disagree": 0}, "on_each_pair's_order": {"agree": 3, "disagree": 0}, "mean_difference": 1.93, "mean_absolute_difference_as_percent_of_the_mean_size": 4.1, "mean_absolute_difference_in_changes_between_members_as_percent_of_their_mean_size": 12.3}, "PBEsol against r²SCAN+rVV10": {"on_each_member's_sign": {"agree": 3, "disagree": 0}, "on_each_pair's_order": {"agree": 3, "disagree": 0}, "mean_difference": -2.07, "mean_absolute_difference_as_percent_of_the_mean_size": 4.4, "mean_absolute_difference_in_changes_between_members_as_percent_of_their_mean_size": 11.1}, "LDA against r²SCAN+rVV10": {"on_each_member's_sign": {"agree": 3, "disagree": 0}, "on_each_pair's_order": {"agree": 3, "disagree": 0}, "mean_difference": -5.13, "mean_absolute_difference_as_percent_of_the_mean_size": 11.0, "mean_absolute_difference_in_changes_between_members_as_percent_of_their_mean_size": 5.0}, "HSE06 against r²SCAN+rVV10": {"on_each_member's_sign": {"agree": 3, "disagree": 0}, "on_each_pair's_order": {"agree": 3, "disagree": 0}, "mean_difference": -2.03, "mean_absolute_difference_as_percent_of_the_mean_size": 4.9, "mean_absolute_difference_in_changes_between_members_as_percent_of_their_mean_size": 15.9}}}, {"quantity": "the barrier to uniform reversal across the cation planes, in meV per formula unit", "methods_and_checks": ["DFT, from structures that the learned potential PET-MAD proposed. Each semilocal functional has its own relaxations, and any other method is a single point on those of r²SCAN+rVV10. A barrier is its top over the starting state, so it leaves out the larger climb from any lower structure on the way. Barriers have no measured values. The nearest checks against measurements follow, for r²SCAN+rVV10. The steepest slope of a uniform reversal's energy against its polarisation, on the route where it's least, against the coercive fields along c of (111) HfO2 films with Ce, Y or Zr: 7.7 times as large on 5 values (mark 50%). This missed our marks. Films switch by nuclei and moving walls."], "members": [{"member": "Hf0.5Zr0.5O2", "r²SCAN+rVV10": 149.6, "r²SCAN": 161.4, "PBEsol": 151.7, "LDA": 149.2, "HSE06": 180.1}, {"member": "HfO2", "r²SCAN+rVV10": 167.1, "r²SCAN": 179.2, "PBEsol": 167.7, "LDA": 165.1, "HSE06": 196.4}, {"member": "ZrO2", "r²SCAN+rVV10": 134.9, "r²SCAN": 146.9, "PBEsol": 138.6, "LDA": 136.1, "HSE06": 167.4}], "agreement": {"margin": 2.0, "all methods": {"on_each_member's_sign": {"agree": 3, "disagree": 0}, "on_each_pair's_order": {"agree": 3, "disagree": 0}}, "r²SCAN against r²SCAN+rVV10": {"on_each_member's_sign": {"agree": 3, "disagree": 0}, "on_each_pair's_order": {"agree": 3, "disagree": 0}, "mean_difference": 12.0, "mean_absolute_difference_as_percent_of_the_mean_size": 7.9, "mean_absolute_difference_in_changes_between_members_as_percent_of_their_mean_size": 0.9}, "PBEsol against r²SCAN+rVV10": {"on_each_member's_sign": {"agree": 3, "disagree": 0}, "on_each_pair's_order": {"agree": 3, "disagree": 0}, "mean_difference": 2.13, "mean_absolute_difference_as_percent_of_the_mean_size": 1.4, "mean_absolute_difference_in_changes_between_members_as_percent_of_their_mean_size": 9.6}, "LDA against r²SCAN+rVV10": {"on_each_member's_sign": {"agree": 3, "disagree": 0}, "on_each_pair's_order": {"agree": 3, "disagree": 0}, "mean_difference": -0.4, "mean_absolute_difference_as_percent_of_the_mean_size": 0.8, "mean_absolute_difference_in_changes_between_members_as_percent_of_their_mean_size": 9.9}, "HSE06 against r²SCAN+rVV10": {"on_each_member's_sign": {"agree": 3, "disagree": 0}, "on_each_pair's_order": {"agree": 3, "disagree": 0}, "mean_difference": 30.8, "mean_absolute_difference_as_percent_of_the_mean_size": 20.4, "mean_absolute_difference_in_changes_between_members_as_percent_of_their_mean_size": 9.9}}}, {"quantity": "the barrier on the lowest free path found, in meV per formula unit", "methods_and_checks": ["DFT, from structures that the learned potential PET-MAD proposed. Each semilocal functional has its own relaxations, and any other method is a single point on those of r²SCAN+rVV10. A barrier is its top over the starting state, so it leaves out the larger climb from any lower structure on the way. On a free path the rows of atoms needn't reverse in step, so its barrier depends on the cell's size. The main method is r²SCAN+rVV10. The other methods have only the saddle that is highest in the main one. Barriers have no measured values. The nearest checks against measurements follow, for r²SCAN+rVV10. The steepest slope of a uniform reversal's energy against its polarisation, on the route where it's least, against the coercive fields along c of (111) HfO2 films with Ce, Y or Zr: 7.7 times as large on 5 values (mark 50%). This missed our marks. Films switch by nuclei and moving walls."], "members": [{"member": "Hf0.5Zr0.5O2", "r²SCAN+rVV10": 40.5, "r²SCAN": 41.1, "PBEsol": 38.5, "LDA": 34.0, "HSE06": 39.3}, {"member": "HfO2", "r²SCAN+rVV10": 53.0, "r²SCAN": 57.4, "PBEsol": 52.0, "LDA": 51.2, "HSE06": 62.6}, {"member": "ZrO2", "r²SCAN+rVV10": 26.6, "r²SCAN": 27.1, "PBEsol": 26.4, "LDA": 21.5, "HSE06": 27.2}], "agreement": {"margin": 2.0, "all methods": {"on_each_member's_sign": {"agree": 3, "disagree": 0}, "on_each_pair's_order": {"agree": 3, "disagree": 0}}, "r²SCAN against r²SCAN+rVV10": {"on_each_member's_sign": {"agree": 3, "disagree": 0}, "on_each_pair's_order": {"agree": 3, "disagree": 0}, "mean_difference": 1.83, "mean_absolute_difference_as_percent_of_the_mean_size": 4.6, "mean_absolute_difference_in_changes_between_members_as_percent_of_their_mean_size": 14.8}, "PBEsol against r²SCAN+rVV10": {"on_each_member's_sign": {"agree": 3, "disagree": 0}, "on_each_pair's_order": {"agree": 3, "disagree": 0}, "mean_difference": -1.07, "mean_absolute_difference_as_percent_of_the_mean_size": 2.7, "mean_absolute_difference_in_changes_between_members_as_percent_of_their_mean_size": 6.8}, "LDA against r²SCAN+rVV10": {"on_each_member's_sign": {"agree": 3, "disagree": 0}, "on_each_pair's_order": {"agree": 3, "disagree": 0}, "mean_difference": -4.47, "mean_absolute_difference_as_percent_of_the_mean_size": 11.2, "mean_absolute_difference_in_changes_between_members_as_percent_of_their_mean_size": 17.8}, "HSE06 against r²SCAN+rVV10": {"on_each_member's_sign": {"agree": 3, "disagree": 0}, "on_each_pair's_order": {"agree": 3, "disagree": 0}, "mean_difference": 3.0, "mean_absolute_difference_as_percent_of_the_mean_size": 9.5, "mean_absolute_difference_in_changes_between_members_as_percent_of_their_mean_size": 40.9}}}, {"quantity": "the polarisation that reverses by the tetragonal structure, in μC/cm²", "methods_and_checks": ["DFT, from structures that the learned potential PET-MAD proposed. Each semilocal functional has its own relaxations, and any other method is a single point on those of r²SCAN+rVV10. The nearest checks against measurements follow, for r²SCAN+rVV10. The polarisation by the tetragonal route, against spontaneous ones inferred from Y-doped HfO2 films: 12% off on 3 values (mark 20%). This met our marks. That polarisation, against √3 times the remanent one of (111) HfO2 films with Ce, Y or Zr: 2.1 times as large on 5 values (mark 20%); the changes are 46% off; 2 of 2 go the right way. This missed our marks. A remanent value counts only the part of a film that is polar and switches."], "members": [{"member": "Hf0.5Zr0.5O2", "r²SCAN+rVV10": 49.4, "r²SCAN": 47.7, "PBEsol": 49.9, "LDA": 51.8}, {"member": "HfO2", "r²SCAN+rVV10": 49.7, "r²SCAN": 47.9, "PBEsol": 50.0, "LDA": 52.2}, {"member": "ZrO2", "r²SCAN+rVV10": 48.6, "r²SCAN": 46.9, "PBEsol": 49.4, "LDA": 50.9}], "agreement": {"margin": 0.3, "all methods": {"on_each_member's_sign": {"agree": 3, "disagree": 0}, "on_each_pair's_order": {"agree": 2, "disagree": 0, "too_close_to_tell": 1}}, "r²SCAN against r²SCAN+rVV10": {"on_each_member's_sign": {"agree": 3, "disagree": 0}, "on_each_pair's_order": {"agree": 2, "disagree": 0, "too_close_to_tell": 1}, "mean_difference": -1.73, "mean_absolute_difference_as_percent_of_the_mean_size": 3.5, "mean_absolute_difference_in_changes_between_members_as_percent_of_their_mean_size": 9.1}, "PBEsol against r²SCAN+rVV10": {"on_each_member's_sign": {"agree": 3, "disagree": 0}, "on_each_pair's_order": {"agree": 2, "disagree": 0, "too_close_to_tell": 1}, "mean_difference": 0.533, "mean_absolute_difference_as_percent_of_the_mean_size": 1.1, "mean_absolute_difference_in_changes_between_members_as_percent_of_their_mean_size": 45.5}, "LDA against r²SCAN+rVV10": {"on_each_member's_sign": {"agree": 3, "disagree": 0}, "on_each_pair's_order": {"agree": 2, "disagree": 0, "too_close_to_tell": 1}, "mean_difference": 2.4, "mean_absolute_difference_as_percent_of_the_mean_size": 4.9, "mean_absolute_difference_in_changes_between_members_as_percent_of_their_mean_size": 18.2}}}, {"quantity": "the polarisation that reverses across the cation planes, in μC/cm²", "methods_and_checks": ["DFT, from structures that the learned potential PET-MAD proposed. Each semilocal functional has its own relaxations, and any other method is a single point on those of r²SCAN+rVV10. The nearest checks against measurements follow, for r²SCAN+rVV10. The polarisation by the tetragonal route, against spontaneous ones inferred from Y-doped HfO2 films: 12% off on 3 values (mark 20%). This met our marks. That polarisation, against √3 times the remanent one of (111) HfO2 films with Ce, Y or Zr: 2.1 times as large on 5 values (mark 20%); the changes are 46% off; 2 of 2 go the right way. This missed our marks. A remanent value counts only the part of a film that is polar and switches."], "members": [{"member": "Hf0.5Zr0.5O2", "r²SCAN+rVV10": 66.4, "r²SCAN": 67.6, "PBEsol": 66.3, "LDA": 66.3}, {"member": "HfO2", "r²SCAN+rVV10": 67.2, "r²SCAN": 68.4, "PBEsol": 67.0, "LDA": 66.9}, {"member": "ZrO2", "r²SCAN+rVV10": 66.5, "r²SCAN": 67.7, "PBEsol": 66.3, "LDA": 66.6}], "agreement": {"margin": 0.3, "all methods": {"on_each_member's_sign": {"agree": 3, "disagree": 0}, "on_each_pair's_order": {"agree": 1, "disagree": 0, "too_close_to_tell": 2}}, "r²SCAN against r²SCAN+rVV10": {"on_each_member's_sign": {"agree": 3, "disagree": 0}, "on_each_pair's_order": {"agree": 2, "disagree": 0, "too_close_to_tell": 1}, "mean_difference": 1.2, "mean_absolute_difference_as_percent_of_the_mean_size": 1.8, "mean_absolute_difference_in_changes_between_members_as_percent_of_their_mean_size": 0.0}, "PBEsol against r²SCAN+rVV10": {"on_each_member's_sign": {"agree": 3, "disagree": 0}, "on_each_pair's_order": {"agree": 2, "disagree": 0, "too_close_to_tell": 1}, "mean_difference": -0.167, "mean_absolute_difference_as_percent_of_the_mean_size": 0.2, "mean_absolute_difference_in_changes_between_members_as_percent_of_their_mean_size": 12.5}, "LDA against r²SCAN+rVV10": {"on_each_member's_sign": {"agree": 3, "disagree": 0}, "on_each_pair's_order": {"agree": 1, "disagree": 0, "too_close_to_tell": 2}, "mean_difference": -0.1, "mean_absolute_difference_as_percent_of_the_mean_size": 0.2, "mean_absolute_difference_in_changes_between_members_as_percent_of_their_mean_size": 50.0}}}]}